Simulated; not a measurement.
{"formula": "Y2Ni4Ga3", "space_group": "Cmce", "property": "Bader charges", "method": {"name": "r²SCAN, with Bader's analysis of the density", "program": "our DFT code", "known_error": "In our tests on over 100 crystals, our DFT code's and VASP's mean charges of an element differed by 0.01 e in the median, and by about 0.3 e at most, in perchlorates, where our DFT code's match a calculation with all the electrons."}, "notes": ["Sites are numbered by element in the order of the structure's list, and are given only where an element's atoms differ by 0.05 e or more.", "A Bader charge is not an oxidation state: in a salt it's usually smaller, and in an alloy it also counts how the atoms share the space.", "Our own script averages the atoms' charges, and gives any maximum of the density on a bond between two like atoms of a non-metal or metalloid to those atoms.", "Electrons between the atoms, as in an electride, count as an atom's unless the density has a maximum there."], "structure": {"cell": {"a": 5.339, "b": 14.87, "c": 7.018}, "sites": [["Y", "8f", 0, 0.1063, 0.4146], ["Ni", "8e", 0.25, 0.4299, 0.25], ["Ni", "8f", 0, 0.1736, 0.0097], ["Ga", "4a", 0, 0, 0], ["Ga", "8e", 0.25, 0.2662, 0.25]], "relaxed_in": "r²SCAN", "starting_structure": "a calculated one from the Alexandria database"}, "values": {"mean_charges_e": {"Y": 1.62, "Ni": -0.68, "Ga": -0.18}, "charges_of_unlike_sites_e": {"Ga1": -0.3, "Ga2": -0.12}, "mean_basin_volumes_Å3": {"Y": 14.8, "Ni": 15.6, "Ga": 15.8}}, "ground_state": {"method": "r²SCAN", "program": "our DFT code", "energy_above_hull_meV_per_atom": 50, "magnetic_order": "none"}, "run_times": {"this_property": ["Our DFT code, r²SCAN single point with Bader charges (18 atoms, 320 k-points): 45 s on 16 vCPUs (Intel Xeon)."]}}